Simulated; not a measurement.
{"material": "AuAl₂ on InP(110)", "family": "semiconductors under one contact", "design": {"semiconductor": "InP", "face": "(110)", "contact": "AuAl2"}, "name": "AuAl₂ on InP(110)", "semiconductor": "InP", "semiconductor_face": "(110)", "contact": "AuAl2", "contact_structure": "fluorite type", "contact_space_group": "Fm-3m", "spin": "none, so any magnetic order is left out", "terminating_element": null, "segregated_element": null, "method": "Periodic cells of alternating semiconductor and contact, each with two interfaces and its own orientation of the contact, which takes the strain. The learned potential PET-MAD chose each cell's endings and arrangement. Our DFT code then relaxed all but the semiconductor's middle in r²SCAN (PAW, 480 eV). A barrier joins r²SCAN's Fermi level to the bulk's HSE06 band edges through the electrostatic potential in that middle, with spin–orbit coupling in the valence edge. It and the interface energy are means of the cell's two interfaces. The interface energy is against the bulk semiconductor and the strained contact, whose strain energy is the learned potential's, at the chemical potentials given, which are in the middle of any range that is left free, and against the pure element for any added atoms. That with no reservoir has each cell at the potentials that favour it least, of those that the two crystals allow. A relaxation has settled once its forces are under 0.12 eV/Å and the next step promises under 0.03 eV, or once they are under 0.35 eV/Å and two steps have gained under 0.03 eV.", "check_against_measurements": {"summary": "The calculated electron barriers were compared with 84 published values, for cleanly laid metals and a few silicides on 16 semiconductors, and their difference between two semiconductors under one contact was 0.42 eV off (root mean square), or 0.38 eV without two partly finished cases. Diamond, SiC, GaN and ZnO were then set aside, as their barriers had been 0.6 to 1.2 eV off in separate checks of changing the contact, and on the other eleven it was 0.30 eV off, against 0.58 eV for predicting none, with barriers that were 0.16 eV too low on average, and nearly 0.4 eV on ZnS, ZnTe and CdTe. The difference between two contacts on one III–V crystal was worse than predicting none, and so was that between two nitrides or other such compounds on Si or Ge. On Ge, counting a later comparison, six of the seven contacts that were calculated under 0.35 eV measure 0.49 to 0.60. The ordered alloys, InAs, GaSb, AlSb, AlP, BP, BAs, BeTe, CdSe, the polar faces of CdS, compound contacts on any of these but Si and Ge, hole barriers, interface energies and the effect of changing the face are unchecked.", "properties": {"electron barrier": {"bar": "missed, with an error in a change of 0.42 eV, against a bar of 0.40 and 1.50 for predicting no change, once two partly finished cases are counted", "least_change_taken_as_resolved": "0.45 eV"}}, "failed": {"a barrier's change between two contacts on one III–V crystal": "an error in a change of 0.22 eV, against a bar of 0.40 and 0.17 for predicting no change", "a barrier's change between two nitrides or other such compounds on Si or Ge": "an error in a change of 0.36 eV, against a bar of 0.40 and 0.26 for predicting no change"}}, "notes": ["with one cell, the barrier is that of the arrangement found, and another search could give a different one", "every interface is clean and at 0 K; the search lets the outer 3 to 4 Å of each crystal mix, which for a reactive metal can take up most or all of the contact, as that may be only 11 Å thick", "the search is short and can miss the lowest arrangement, and the barriers have no image lowering or band bending", "the k-mesh is shifted to leave out the zone's centre, so states at a band's very edge aren't sampled; a negative barrier means that the Fermi level lies in the band, and its size is rough", "VASP supplied the band edges' small steps from the k-mesh to the true extrema, and the spin–orbit shift"], "caution": "Some of these results are doubtful; see the notes after them.", "electron_barrier_eV": 0.04, "hole_barrier_eV": 1.3, "hse06_band_gap_eV": 1.34, "interface_energy_J_per_m2": 0.46, "interface_energy_with_no_reservoir_J_per_m2": 0.58, "values_are": "means over the cells", "cells_without_a_result": 0, "barrier_standard_error_eV": 0.14, "barrier_standard_error_is": "from the 0.14 eV by which such a contact's cells usually scatter", "chemical_potentials_against_the_elements_eV": {"In": -0.38, "P": -0.38, "Au": -0.73, "Al": -0.36}, "cells": [{"contact_face": "(110)", "contact_strains_percent": [-1.8, -1.8], "area_angstrom2": 49.3, "formula": "Al29Au14In23P24", "electron_barrier_eV": 0.04, "hole_barrier_eV": 1.3, "interface_energy_J_per_m2": 0.46, "k_mesh": [4, 4, 1], "largest_force_eV_per_angstrom": 0.07, "relaxation_settled": true, "thickest_mixed_layer_angstrom": 0.0, "contact_atoms": 43, "contact_atoms_over_3.6_angstrom_from_the_semiconductors": 31, "structure_from_the_learned_potential": {"lattice_angstrom": [[4.174, 5.904, 0.0], [-4.174, 5.904, 0.0], [2.058, -2.882, 40.133]], "species": ["Al", "Al", "Al", "Au", "Au", "Al", "Au", "Al", "Al", "Au", "Al", "Al", "P", "P", "Al", "In", "P", "In", "In", "P", "P", "P", "In", "In", "In", "In", "P", "P", "In", "In", "P", "P", "In", "In", "P", "P", "In", "In", "P", "P", "In", "In", "P", "P", "In", "In", "P", "P", "In", "In", "P", "P", "P", "P", "In", "In", "In", "In", "P", "P", "Al", "Al", "Al", "Al", "Au", "Au", "Au", "Au", "Al", "Al", "Al", "Al", "Al", "Al", "Al", "Al", "Au", "Au", "Al", "Al", "Al", "Al", "Au", "Au", "Al", "Al", "Al", "Al", "Au", "Au"], "cartesian_positions_angstrom": [[0.021, 5.784, -15.74], [0.02, 11.667, -15.697], [0.02, 2.867, -15.653], [2.108, 7.279, -15.636], [-2.065, 7.279, -15.637], [0.02, 8.786, -15.601], [0.024, 4.346, -13.587], [-2.082, 5.738, -13.614], [2.126, 5.739, -13.612], [0.023, 10.244, -13.466], [2.117, 8.748, -13.459], [-2.074, 8.747, -13.46], [2.22, 7.315, -11.491], [-2.193, 7.314, -11.494], [0.014, 11.76, -11.424], [0.015, 5.882, -11.352], [0.01, 10.388, -9.473], [2.087, 8.88, -9.408], [2.106, 2.975, -9.411], [0.011, 4.42, -9.311], [2.09, 7.385, -7.332], [-2.077, 7.386, -7.333], [0.005, 11.804, -7.308], [0.005, 5.923, -7.253], [-2.087, 8.855, -5.218], [-2.087, 2.952, -5.218], [0.0, 10.331, -5.218], [0.0, 4.428, -5.218], [-4.174, 5.904, -3.131], [0.0, 5.904, -3.131], [-2.087, 7.38, -3.131], [2.087, 7.38, -3.131], [-2.087, 8.855, -1.044], [-2.087, 2.952, -1.044], [0.0, 10.331, -1.044], [0.0, 4.428, -1.044], [-4.174, 5.904, 1.044], [0.0, 5.904, 1.044], [-2.087, 7.38, 1.044], [2.087, 7.38, 1.044], [-2.087, 8.855, 3.131], [-2.087, 2.952, 3.131], [0.0, 10.331, 3.131], [0.0, 4.428, 3.131], [-4.174, 5.904, 5.218], [0.0, 5.904, 5.218], [-2.087, 7.38, 5.218], [2.087, 7.38, 5.218], [2.08, 8.868, 7.272], [2.08, 2.964, 7.272], [-0.006, 4.434, 7.34], [-0.006, 10.337, 7.34], [2.075, 7.396, 9.364], [-2.099, 7.396, 9.363], [4.161, 5.927, 9.421], [-0.014, 5.927, 9.422], [-2.104, 8.843, 11.433], [2.07, 8.841, 11.435], [-0.014, 10.395, 11.595], [-0.015, 4.491, 11.595], [4.16, 5.867, 13.592], [-0.013, 5.867, 13.592], [-0.014, 8.769, 13.748], [-0.014, 2.865, 13.748], [2.075, 7.359, 13.709], [-2.1, 7.358, 13.704], [-0.012, 4.4, 15.775], [-0.012, 10.303, 15.775], [-2.1, 5.892, 15.782], [2.074, 5.893, 15.787], [2.074, 8.799, 15.867], [-2.1, 8.799, 15.862], [-0.012, 8.841, 17.964], [-0.012, 2.937, 17.963], [-0.012, 5.818, 17.971], [-0.012, 11.722, 17.971], [2.077, 7.321, 17.991], [-2.098, 7.321, 17.981], [-2.098, 5.873, 20.132], [2.076, 5.874, 20.146], [2.077, 8.767, 20.148], [-2.098, 8.77, 20.134], [-0.01, 4.37, 20.138], [-0.009, 10.273, 20.138], [-0.007, 8.838, 22.307], [-0.012, 2.935, 22.307], [-0.008, 5.816, 22.304], [-0.011, 11.719, 22.304], [2.079, 7.316, 22.312], [-2.095, 7.318, 22.286]]}, "structure_relaxed_in_r2scan": {"lattice_angstrom": [[4.174, 5.904, 0.0], [-4.174, 5.904, 0.0], [2.056, -2.824, 40.151]], "species": ["Al", "Al", "Al", "Au", "Au", "Al", "Au", "Al", "Al", "Au", "Al", "Al", "P", "P", "Al", "In", "P", "In", "In", "P", "P", "P", "In", "In", "In", "In", "P", "P", "In", "In", "P", "P", "In", "In", "P", "P", "In", "In", "P", "P", "In", "In", "P", "P", "In", "In", "P", "P", "In", "In", "P", "P", "P", "P", "In", "In", "In", "In", "P", "P", "Al", "Al", "Al", "Al", "Au", "Au", "Au", "Au", "Al", "Al", "Al", "Al", "Al", "Al", "Al", "Al", "Au", "Au", "Al", "Al", "Al", "Al", "Au", "Au", "Al", "Al", "Al", "Al", "Au", "Au"], "cartesian_positions_angstrom": [[0.019, 5.761, -15.775], [0.019, 11.647, -15.741], [0.019, 2.78, -15.607], [2.101, 7.226, -15.66], [-2.062, 7.226, -15.659], [0.019, 8.713, -15.572], [0.018, 4.318, -13.61], [-2.077, 5.725, -13.596], [2.112, 5.725, -13.596], [0.017, 10.246, -13.501], [2.101, 8.718, -13.477], [-2.066, 8.718, -13.477], [2.227, 7.335, -11.471], [-2.199, 7.336, -11.472], [0.014, 11.771, -11.442], [0.015, 5.882, -11.378], [0.01, 10.412, -9.478], [2.085, 8.896, -9.405], [2.109, 2.992, -9.405], [0.01, 4.439, -9.307], [2.091, 7.401, -7.317], [-2.08, 7.402, -7.317], [0.006, 11.809, -7.321], [0.005, 5.934, -7.262], [-2.087, 8.855, -5.218], [-2.087, 2.952, -5.218], [0.0, 10.331, -5.218], [0.0, 4.428, -5.218], [-4.174, 5.904, -3.131], [0.0, 5.904, -3.131], [-2.087, 7.38, -3.131], [2.087, 7.38, -3.131], [-2.087, 8.855, -1.044], [-2.087, 2.952, -1.044], [0.0, 10.331, -1.044], [0.0, 4.428, -1.044], [-4.174, 5.904, 1.044], [0.0, 5.904, 1.044], [-2.087, 7.38, 1.044], [2.087, 7.38, 1.044], [-2.087, 8.855, 3.131], [-2.087, 2.952, 3.131], [0.0, 10.331, 3.131], [0.0, 4.428, 3.131], [-4.174, 5.904, 5.218], [0.0, 5.904, 5.218], [-2.087, 7.38, 5.218], [2.087, 7.38, 5.218], [2.082, 8.883, 7.281], [2.082, 2.98, 7.281], [-0.005, 4.458, 7.323], [-0.005, 10.361, 7.323], [2.078, 7.434, 9.364], [-2.096, 7.433, 9.364], [4.165, 5.962, 9.408], [-0.009, 5.962, 9.408], [-2.1, 8.875, 11.462], [2.075, 8.873, 11.463], [-0.013, 10.444, 11.561], [-0.012, 4.54, 11.561], [4.161, 5.85, 13.603], [-0.012, 5.85, 13.603], [-0.012, 8.755, 13.747], [-0.013, 2.851, 13.747], [2.074, 7.349, 13.727], [-2.1, 7.35, 13.725], [-0.013, 4.37, 15.799], [-0.013, 10.274, 15.799], [-2.1, 5.841, 15.752], [2.074, 5.838, 15.752], [2.074, 8.798, 15.896], [-2.101, 8.794, 15.896], [-0.011, 8.792, 17.968], [-0.014, 2.888, 17.968], [-0.012, 5.784, 18.008], [-0.014, 11.688, 18.008], [2.075, 7.28, 17.99], [-2.1, 7.28, 17.989], [-2.099, 5.826, 20.149], [2.076, 5.83, 20.155], [2.075, 8.743, 20.147], [-2.099, 8.742, 20.146], [-0.011, 4.318, 20.144], [-0.012, 10.221, 20.144], [-0.009, 8.806, 22.328], [-0.014, 2.902, 22.329], [-0.009, 5.798, 22.277], [-0.014, 11.701, 22.277], [2.076, 7.296, 22.316], [-2.099, 7.292, 22.306]]}}], "notes_on_the_results": {"notes": ["at electron barriers under 0.09 eV the Fermi level is inside r²SCAN's own conduction band, whose electrons may hold the barrier up", "the search could add or remove atoms at the chemical potentials given, as if from a reservoir, and the interface energy includes what that gained; had the two crystals been their only source, with pure elements left over, the same cells would give 0.58 J/m², or less if those elements reacted in turn"]}, "run_times": ["structure search with the learned potential PET-MAD, 3 runs (90 to 135 atoms): 523 to 761 s each on 16 vCPUs (AMD EPYC).", "r²SCAN relaxation in our DFT code (90 atoms): 77 s on 16 vCPUs (AMD EPYC).", "r²SCAN single point in our DFT code (90 atoms): 149 s on 16 vCPUs (AMD EPYC)."]}